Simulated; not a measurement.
{"formula": "CoCO3", "space_group": "R-3c", "property": "relaxed structure and ground state", "method": {"name": "revPBE", "program": "dft", "in_general": "The crystal is relaxed with density functional theory in a plane-wave PAW code, using revPBE, a GGA functional, with spin. DFT starts from a learned potential's guess (PET-MAD or PET-OMat) where that lies near the starting structure, and from the starting structure too where the guess goes far. A few collinear magnetic orders are tried wherever a moment survives, and the relaxation keeps the starting symmetry unless such an order lowers it. All this is at 0 K, for perfectly ordered crystals, without zero-point energy, spin–orbit coupling, a Hubbard U or long-range dispersion forces."}, "structure": {"cell": {"a": 4.73, "c": 15.318}, "sites": [["Co", "6b", 0, 0, 0], ["C", "6a", 0, 0, 0.25], ["O", "18e", 0.2747, 0, 0.25]], "relaxed_in": "revPBE", "starting_structure": "a measured one from the Crystallography Open Database", "before_relaxation": {"space_group": "R-3c", "cell": {"a": 4.662, "c": 14.963}, "sites": [["Co", "6b", 0, 0, 0], ["C", "6a", 0, 0, 0.25], ["O", "18e", 0.2766, 0, 0.25]]}}, "values": {"volume_Å3_per_atom": 9.89, "density_g_per_cm3": 3.99, "formation_energy_eV_per_atom": -0.973, "band_gap_eV": 0.66, "least_direct_gap_eV": 0.8, "magnetic_order": "antiferromagnetic", "net_spin_moment_μB_per_formula_unit": 0.0, "largest_atomic_spin_moment_μB": 2.52}, "measured": ["Measured at an unlisted temperature: a = 4.662 Å and c = 14.963 Å (Pertlik, Acta Crystallographica C, 1986; COD 9007713). The relaxed volume is 5.4% larger. In the measured cell, the relaxed fractional coordinates put every atom within 0.01 Å of its measured place."], "notes_on_the_results": {"notes": ["Relaxed CoCO₃: space group R-3c, 10 atoms in the primitive cell, 9.89 Å³ per atom, 3.99 g/cm³", "Neighbours: Co has 6 O at 2.15 Å [CoO₆ octahedron]. C has 3 O at 1.30 Å. O has 1 C at 1.30 Å and 2 Co at 2.15 Å. The shortest Co–Co distance is 3.74 Å.", "Formation energy: −0.973 eV per atom, from ferromagnetic hcp Co (space group P6_3/mmc), graphite (space group P6_3/mmc) and O₂ molecules.", "Magnetism: antiferromagnetic, with no net moment. Spins are opposed in all of the Co–Co pairs at 3.74 Å and in none at 4.73 Å. The spins form alternating (001) layers, 2.6 Å apart. The moments within atomic spheres, whose radii are about 0.4 of each atom's shortest bond and so grow with it, are Co ±2.52 μB.", "This is the lowest state found from seven collinear starts. On the structure relaxed from parallel spins, rougher runs with fewer k-points give the states these energies in meV per Co, by the share of Co–Co pairs that are opposed: this order (all at 3.74 Å and none at 4.73 Å), −21; 2/3 at 3.74 Å and 2/3 at 4.73 Å, −11.9; half at 3.74 Å and 2/3 at 4.73 Å, −11.4; 1/3 at 3.74 Å and 2/3 at 4.73 Å, −10.8; parallel, 0. With the full k-points, and relaxed only where that promised a gain, this state lies 21 meV per Co below parallel spins. Relaxing this order promised next to no gain, so its structure is the one to which the parallel start relaxed. The list leaves out further states, from −10.6 up.", "Band gap (revPBE): 0.66 eV, indirect, from the zone-boundary point k = (0, 0.5, 1) to the zone-boundary point k = (0, 0, 1.5). The least direct gap is 0.80 eV, at the zone-boundary point k = (0, 0.5, 1). Here k is in the reciprocal axes of the conventional cell."]}, "run_times": {"this_calculation": ["revPBE single point, 11 runs: from 3 s (10 atoms, 128 k-points, spin-polarised, light settings) to 32 s (10 atoms, 432 k-points, spin-polarised) on 4 vCPUs, summing to 2.3 min.", "revPBE relaxation (10 atoms, 200 k-points, spin-polarised, 7 steps): 47 s on 4 vCPUs (Intel Xeon).", "revPBE single point with band energies (10 atoms, 432 k-points, bands at 247 k-points, spin-polarised): 12 s on 16 vCPUs (AMD EPYC).", "revPBE single point with band energies (10 atoms, 432 k-points, bands at 63 k-points, spin-polarised): 49 s on 4 vCPUs (Intel Xeon).", "Together these used 19 vCPU-minutes."]}}